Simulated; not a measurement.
{"property": "core-level binding energies and their shifts (XPS)", "surface": "bare Si₀.₅Ge₀.₅(100), with buckled dimers (p(2×2))", "species": "Hacac (acetylacetone (enol)), adsorbed whole. 1 of its O is bonded to 1 Si of the surface; 1 of its C is bonded to 1 Ge of the surface. Within the adsorbate 1 O–H bond opened and 1 O–H bond formed.", "structure_from": "r²SCAN+rVV10 in our DFT code relaxed it, after a search with a learned potential. It's the lowest structure found in which the adsorbate stays whole, and its reactions, which may lead lower, weren't searched for. In that functional it lies at -2.03 eV from the clean slab and the free adsorbate.", "series": ["Core levels after adsorption of Hacac on the bare (100) faces of group IV, changing the crystal", "Core levels after adsorption of Hacac on Si₀.₅Ge₀.₅(100), changing how the surface is ended"], "slab": "The slab was cut from the bulk crystal, with 7 atomic layers and an H-capped back. The lowest 2 layers and their H are held. Here its cell has 28 Si, 28 Ge, 24 H, 5 C and 2 O in all, on 1.22 nm², which makes 0.82 of the added species per nm². The alloy is one random arrangement, with each layer half Ge and every dimer Si–Ge, whereas Ge gathers at a real face.", "definition": "A binding energy is the energy that takes one electron out of that atom's core shell, with the other electrons relaxed and the nuclei held, as in the main line of an X-ray photoelectron spectrum (XPS). It counts from the clean face's vacuum level, with the substrate's own lines held where they are on the clean face, as spectra are aligned in practice. A measured spectrum counts from the sample's Fermi level, and so lies several eV lower, so it's the distances between the lines here, the substrate's included, that compare with one. A shift is this line less the other, so that a positive one is a higher binding energy. Its initial-state part is the change in the depth of the shell's Kohn–Sham level without a hole, and its final-state part is the rest, which is negative where the hole is better screened. Satellites, multiplets and vibrations are left out.", "method": "Plane-wave PAW DFT in VASP 6.6.1, in r²SCAN, HSE06 and PBEsol, all on that one structure, with a cutoff of 450 eV, real-space projectors, Gaussian smearing of 0.05 eV, a shifted 2×2 mesh, and the Coulomb kernel cut off across the vacuum. The PAW files are Si_GW, Ge_d, H, C and O. Each energy is the difference of two self-consistent total energies, with and without the hole (ΔSCF). The hole is spherical and has no spin, and the rest of the core is frozen. The runs have no spin. The electron leaves the slab. Our own classical correction turns the thin slab, with a hole in every cell, into a thick solid with one hole. It treats the hole as a charge in a layered dielectric (after Komsa and Pasquarello, Phys. Rev. Lett. 110, 095505, 2013), whose permittivity is the slab's own answer to a field in r²SCAN. With a hole the bands' fillings are held, with few or no empty bands, so VASP's warnings of too few bands and of their order are expected. The energy is minimised until a step gains under 3 meV, or for at most 16 steps (twice, if those still gain over 30), in PBEsol from the ground state's orbitals, and then in each other functional from the last one's. That aims at the state which grows out of the ground state, though where the hole pulls an empty level down, electrons can drift into it. Ge's 3d shell is in the valence, so a hole in its 3p shell stands in for one in 3d. HSE06 took one point of that mesh, plus r²SCAN's change from there to the whole mesh. Charges are Bader's, from critic2, and count the hole's own. They're only a rough guide to a shift, since a hole makes its atom's basin swell, and the border between two atoms of one element moves easily. So a species' gain of Bader electrons overstates what the hole draws from the slab, most of all where its atom is bonded to the surface. A bond here is a distance within about 0.4 Å of the sum of two covalent radii.", "scale": "The calculation gives only differences, so each functional is made to match one measured line of each element, which no shift depends on: O 1s at 539.9 eV in H2O gas (as given by Ozaki et al., 2016); C 1s at 290.84 eV in CH4 gas (as given by Wang and Chong, 2025); Ge 3d5/2 at 36.85 eV in GeH4 gas (our estimate from the unresolved doublet's 36.9 eV in Perry and Jolly, 1973, on a later calibration); Si 2p3/2 at 107.1 eV in SiH4 gas (our estimate from the 107.3 eV that Ozaki et al., 2016 give for Si 2p, which we take for the doublet's centre).", "known_errors": "Our lab check was on bare and ended faces of Si, Ge, diamond and SiC, small organic molecules on Si and Ge, and bare III–V faces. r²SCAN missed 31 measured shifts between two lines of one element in one sample by 0.12 eV on average, or 25% of their mean size (HSE06 by 0.12 eV and PBEsol by 0.14 eV), and by 0.6 at most, and had the right sign in 24 of the 25 of 0.2 eV or more. It missed 6 distances between lines of unlike elements by 0.17 eV on average, or 0.06% (HSE06 by 0.16 eV and PBEsol by 0.24 eV), and by 0.3 at most. In a change of those from one species or surface to another it missed by 0.23 eV, or 25% of the changes' mean size. That met our own marks. On the molecules by which we chose the PAW files, r²SCAN's shifts differed on average from those of all-electron PySCF, whose whole core relaxes, by 0.03 eV for O (2%; 8 molecules; 0.05 eV in the final-state part alone), 0.05 eV for C (1%; 10 molecules; 0.03 eV in the final-state part alone), 0.04 eV for Ge (1%; 5 molecules; 0.10 eV in the final-state part alone) and 0.18 eV for Si (7%; 6 molecules; 0.11 eV in the final-state part alone). In tests on a few insulators and semiconductors, a line moved by 0.03 eV on average and 0.16 at most with the holes twice as far apart, at the same coverage (21 holes, in PBEsol); by 0.03 eV on average and 0.10 at most with a thicker slab (9 holes, in PBEsol); by 0.01 eV on average and 0.08 at most with a finer k-mesh (15 holes, in PBEsol); by 0.03 eV on average and 0.13 at most with a cutoff of 600 eV and exact projectors (9 holes, in r²SCAN). Between our thin slabs of one compound, the distance of the substrate's own lines from each other varies by up to about 0.4 eV (0.7 in SrTiO₃). No shift of a surface species from a free molecule was checked against measurements, and such a one also has the error of the face's vacuum level. The lines are for this coverage, and include the field of the species in the other cells. In three PBEsol tests outside metals, a quarter of the coverage moved a line by 0.14 to 0.37 eV, or 14 to 27% of the species' change to the vacuum level. A line also depends on its structure: bonds 0.02 Å shorter moved one molecule's Hf 4f by 0.22 eV.", "substrate": {"about": "Its own lines are of a hole on one atom near the clean slab's middle, which is only 4 Å under its outermost atoms, moved by their initial-state shifts to the mean of that element's atoms there.", "binding_energy_eV": {"Si 2p3/2": {"r²SCAN": 104.21, "HSE06": 104.23, "PBEsol": 104.29}, "Ge 3d5/2": {"r²SCAN": 33.92, "HSE06": 33.94, "PBEsol": 33.93}}, "standard_deviation_of_those_atoms'_levels_in_r²SCAN_eV": {"Si": 0.13, "Ge": 0.08}, "electronic_permittivity_in_the_slab's_middle_in_r²SCAN": 13.8, "change_of_the_vacuum_level_from_the_clean_face's_in_r²SCAN_eV": -0.41}, "lines": [{"line": "O 1s", "atom": "O1", "which_is": "O in Hacac, bonded to C, and to Si of the surface", "atoms_like_it_with_itself": 1, "bond_lengths_ang": {"C": [1.38], "surface Si": [1.69]}, "height_over_the_clean_face's_outermost_heavy_atom_ang": 1.1, "binding_energy_eV": {"r²SCAN": 536.83, "HSE06": 536.72, "PBEsol": 536.87}, "shifts": [{"from": "free Hacac's O bonded to C", "eV": {"HSE06": -0.46, "PBEsol": -0.46}, "initial-state_part_in_r²SCAN_eV": 1.49, "final-state_part_in_r²SCAN_eV": -1.87}], "in_r²SCAN": {"bader_charge_without_and_with_the_hole_e": [-1.4, -0.83], "species'_gain_of_bader_electrons_with_the_hole": 0.25, "correction_for_the_hole's_images_already_included_eV": 2.58}}, {"line": "C 1s", "atom": "C2", "which_is": "C in Hacac, bonded to O and 2 C, and to Ge of the surface", "atoms_like_it_with_itself": 1, "bond_lengths_ang": {"O": [1.43], "C": [1.49, 1.51], "surface Ge": [2.04]}, "height_over_the_clean_face's_outermost_heavy_atom_ang": 1.5, "binding_energy_eV": {"r²SCAN": 290.51, "HSE06": 290.52, "PBEsol": 290.58}, "shifts": [{"from": "free Hacac's C bonded to O and 2 C (the one at 292.87 eV in r²SCAN, 1.31, 1.38 and 1.49 Å from its heavy neighbours)", "eV": {"r²SCAN": -2.36, "HSE06": -2.49, "PBEsol": -2.29}, "initial-state_part_in_r²SCAN_eV": 0.06, "final-state_part_in_r²SCAN_eV": -2.42}], "in_r²SCAN": {"bader_charge_without_and_with_the_hole_e": [0.25, -0.67], "species'_gain_of_bader_electrons_with_the_hole": 0.56, "correction_for_the_hole's_images_already_included_eV": 2.58}}, {"line": "O 1s", "atom": "O3", "which_is": "O in Hacac, bonded to H and C", "atoms_like_it_with_itself": 1, "bond_lengths_ang": {"H": [0.97], "C": [1.43]}, "height_over_the_clean_face's_outermost_heavy_atom_ang": 1.7, "binding_energy_eV": {"r²SCAN": 537.01, "HSE06": 536.93, "PBEsol": 537.01}, "shifts": [{"from": "free Hacac's O bonded to H and C", "eV": {"r²SCAN": -1.68, "HSE06": -1.73, "PBEsol": -1.71}, "initial-state_part_in_r²SCAN_eV": 0.22, "final-state_part_in_r²SCAN_eV": -1.9}], "in_r²SCAN": {"bader_charge_without_and_with_the_hole_e": [-1.17, -0.75], "species'_gain_of_bader_electrons_with_the_hole": 0.35, "correction_for_the_hole's_images_already_included_eV": 2.64}}, {"line": "C 1s", "atom": "C4", "which_is": "C in Hacac, bonded to 2 C and O", "atoms_like_it_with_itself": 1, "bond_lengths_ang": {"C": [1.34, 1.49], "O": [1.38]}, "height_over_the_clean_face's_outermost_heavy_atom_ang": 2.0, "doubt": "Its energy was slow to settle, probably as electrons drifted into a level that the hole pulls down. So every functional's value may include some or all of that transfer, and a measured line may be split, or lie higher. ", "binding_energy_eV": {"r²SCAN": 290.87, "HSE06": 290.89, "PBEsol": 290.87}, "shifts": [{"from": "free Hacac's C bonded to O and 2 C (the one at 292.87 eV in r²SCAN, 1.25, 1.43 and 1.50 Å from its heavy neighbours)", "eV": {"r²SCAN": -2.0, "HSE06": -2.19, "PBEsol": -1.97}, "initial-state_part_in_r²SCAN_eV": 0.15, "final-state_part_in_r²SCAN_eV": -2.15}], "in_r²SCAN": {"bader_charge_without_and_with_the_hole_e": [0.37, -0.64], "species'_gain_of_bader_electrons_with_the_hole": 0.34, "correction_for_the_hole's_images_already_included_eV": 2.73}}, {"line": "C 1s", "atom": "C5", "which_is": "C in Hacac, bonded to 3 H and C", "atoms_like_it_with_itself": 2, "bond_lengths_ang": {"H": [1.09, 1.09, 1.09], "C": [1.51]}, "height_over_the_clean_face's_outermost_heavy_atom_ang": 2.0, "binding_energy_eV": {"r²SCAN": 289.63, "HSE06": 289.59, "PBEsol": 289.58}, "shifts": [{"from": "free Hacac's C bonded to 3 H and C (the one at 291.21 eV in r²SCAN, 1.49 Å from its heavy neighbour)", "eV": {"HSE06": -1.65, "PBEsol": -1.62}, "initial-state_part_in_r²SCAN_eV": 0.11, "final-state_part_in_r²SCAN_eV": -1.7}], "in_r²SCAN": {"bader_charge_without_and_with_the_hole_e": [0.03, -1.13], "species'_gain_of_bader_electrons_with_the_hole": 0.26, "range_of_the_like_atoms'_initial-state_shifts_from_this_one_eV": [0.0, 0.05], "correction_for_the_hole's_images_already_included_eV": 2.78}}, {"line": "C 1s", "atom": "C6", "which_is": "C in Hacac, bonded to H and 2 C", "atoms_like_it_with_itself": 1, "bond_lengths_ang": {"H": [1.08], "C": [1.34, 1.49]}, "height_over_the_clean_face's_outermost_heavy_atom_ang": 2.2, "binding_energy_eV": {"r²SCAN": 288.94, "HSE06": 288.94, "PBEsol": 289.0}, "shifts": [{"from": "free Hacac's C bonded to H and 2 C", "eV": {"r²SCAN": -1.2, "HSE06": -1.22, "PBEsol": -1.24}, "initial-state_part_in_r²SCAN_eV": 0.69, "final-state_part_in_r²SCAN_eV": -1.89}], "in_r²SCAN": {"bader_charge_without_and_with_the_hole_e": [0.06, -1.22], "species'_gain_of_bader_electrons_with_the_hole": 0.31, "correction_for_the_hole's_images_already_included_eV": 2.78}}, {"line": "Ge 3d5/2", "atom": "Ge7", "which_is": "surface Ge bonded to 2 Si and Ge, and to C of the species", "atoms_like_it_with_itself": 1, "bond_lengths_ang": {"Si": [2.4, 2.42], "Ge": [2.44], "species C": [2.04]}, "height_over_the_clean_face's_outermost_heavy_atom_ang": -0.5, "binding_energy_eV": {"r²SCAN": 33.87, "HSE06": 33.92, "PBEsol": 33.89}, "shifts": [{"from": "the substrate's own line", "eV": {"r²SCAN": -0.05, "HSE06": -0.02, "PBEsol": -0.04}, "initial-state_part_in_r²SCAN_eV": -0.14, "final-state_part_in_r²SCAN_eV": 0.09}], "in_r²SCAN": {"bader_charge_without_and_with_the_hole_e": [0.15, -0.41], "correction_for_the_hole's_images_already_included_eV": 2.37}}, {"line": "Si 2p3/2", "atom": "Si8", "which_is": "surface Si bonded to 2 Si and Ge, and to O of the species", "atoms_like_it_with_itself": 1, "bond_lengths_ang": {"Si": [2.35, 2.37], "Ge": [2.42], "species O": [1.69]}, "height_over_the_clean_face's_outermost_heavy_atom_ang": -0.6, "binding_energy_eV": {"r²SCAN": 104.84, "HSE06": 104.87, "PBEsol": 104.87}, "shifts": [{"from": "the substrate's own line", "eV": {"r²SCAN": 0.64, "HSE06": 0.64, "PBEsol": 0.58}, "initial-state_part_in_r²SCAN_eV": 0.31, "final-state_part_in_r²SCAN_eV": 0.33}], "in_r²SCAN": {"bader_charge_without_and_with_the_hole_e": [0.73, -0.12], "correction_for_the_hole's_images_already_included_eV": 2.34}}], "agreement_of_the_functionals": {"shifts_whose_sign_they_agree_on": 7, "shifts_whose_sign_they_disagree_on": 0, "other_shifts_within_0.1_eV_of_zero_in_one_or_more": 1, "their_mean_span": "0.09 eV, or 8% of the shifts' mean size"}, "clean_face's_top_atoms'_binding_energies_in_r²SCAN_eV": ["Ge bonded to Si and 2 Ge, 0.0 Å deep: 33.40", "Si bonded to 3 Ge, 0.9 Å deep: 104.36", "Ge bonded to 2 Si and Ge, 0.0 Å deep: 33.38", "Ge bonded to 3 Si, 0.1 Å deep: 33.32", "Si bonded to Si and 2 Ge, 0.9 Å deep: 104.31", "Si bonded to 2 Si and Ge, 0.9 Å deep: 104.28", "Ge bonded to Si and 3 Ge, 1.5 Å deep: 33.81", "Si bonded to Si and 3 Ge, 1.6 Å deep: 104.17"], "structure": {"about": "In Å, with z along the outward normal. The atoms with lines are numbered, and the rest of the species and the slab's nearest atoms follow.", "cell_ang": [[11.067, 0.0, 0.0], [0.0, 11.067, 0.0], [0.0, 0.0, 24.0]], "atoms": ["O1 0.00 0.00 0.00", "C2 2.19 -1.92 0.44", "O3 2.89 -0.69 0.63", "C4 -0.13 -1.02 0.92", "C5 3.09 -3.04 0.91", "C6 0.85 -1.93 1.10", "Ge7 1.87 -2.01 -1.58", "Si8 0.11 -0.34 -1.66", "C -1.39 -0.94 1.69", "H 3.26 -2.95 1.99", "H 4.06 -2.98 0.40", "H 2.64 -4.01 0.70", "H 0.67 -2.70 1.85", "H -2.25 -0.97 1.02", "H -1.47 -1.76 2.41", "H -1.43 0.01 2.23", "H 2.25 0.03 0.64", "Si 1.11 1.46 -2.78", "Si -1.75 -1.42 -2.65", "Si 3.73 -1.18 -2.85", "Ge 0.96 -3.98 -2.68", "Ge 2.71 2.37 -1.11", "Ge -2.80 -3.09 -1.15", "Si 4.43 0.83 -1.92", "Si 2.35 0.13 -4.28", "Ge -0.43 -2.61 -4.25"]}, "run_times": ["the ground state of a slab in VASP, in PBEsol and then r²SCAN, with its answer to a field (87 atoms): 949 s on 16 vCPUs (AMD EPYC).", "the ground state of a slab in VASP, in PBEsol and then r²SCAN and then HSE06 (87 atoms): 1,353 s on 16 vCPUs (AMD EPYC).", "a core hole of a slab in VASP, in PBEsol and then r²SCAN, 8 runs (87 atoms): 377 to 679 s each on 16 vCPUs (AMD EPYC, Intel Xeon).", "a core hole of a slab in VASP, in PBEsol and then r²SCAN and then HSE06, 8 runs (87 atoms): 779 to 1,749 s each on 16 vCPUs (AMD EPYC, Intel Xeon)."]}